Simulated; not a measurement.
{"molecule": "V(NEtMe)", "what": "The cross section and rate for the ionisation of (ethylmethylamido)vanadium by electrons, with its polarisability, in the gas", "formula": "C3H8NV", "ligands": {"NEtMe": "ethylmethylamido"}, "about": "Each species is calculated as one molecule in vacuum, in its lowest form found. Molecules are chosen to fill series, and some have never been made.", "series": ["The ions of M(NEtMe), in the gas", "The ions of VX, in the gas", "The ions of V(NEtMe)ₙ, in the gas"], "method": {"structure": "The lowest form found of the neutral, a quintet, from starts that the learned potential OrbMol-v2 proposed. It was relaxed in ωB97X-D3(BJ), in PySCF.", "cross_section": "The binary-encounter-Bethe (BEB) model of Kim and Rudd (Phys. Rev. A 50, 3954), a formula with no fitted constant, on the binding and kinetic energies of Hartree–Fock orbitals from PySCF 2.15.1. Those are in def2-TZVP. The level with the largest share (86%) of the orbital that ωB97X-D3(BJ)'s ion lacks is moved to ωB97M-V's vertical ionisation energy, as is any that lies above that, and the others keep Hartree–Fock's energies, which are often too deep. The rates depend strongly on those levels, so they're rougher than the peak. It's the total over all the ions that a collision gives, but leaves out excitation followed by autoionisation. Orbitals of like energies are listed together. Atoms beyond Ne have that basis uncontracted, and SBKJC core potentials, after Huo and Kim (Chem. Phys. Lett. 319, 576). Ionisation from those cores is left out.", "on_G₀W₀'s_levels": "The same sum, on ωB97X-D3(BJ)'s orbitals in that basis, with their binding energies from PySCF's G₀W₀ (density-fitted, by analytic continuation), and with no level moved. Each estimates a band of the photoelectron spectrum, without spin–orbit coupling, though beyond about 20 eV a real band often breaks up into satellites. Levels that DFT puts deeper than 40 eV only keep DFT's energies, and are marked so. A level's make-up is Löwdin's, in the free atoms' orbitals. Each spin has levels of its own, which only roughly stand for the ion's multiplets.", "dipole_and_polarisability": "ωB97M-V without its VV10 term, in PySCF, with all electrons in x2c-TZVPPall and diffuse functions. The polarisability is the electronic part alone, from the dipole in small static fields."}, "checks_against_measurements": ["On 1 measured peak cross section of a transition metal's compound, BEB on Hartree–Fock's levels is off by 0.30 Å² (2.0%), but that is too few to judge. BEB on G₀W₀'s levels is off by 9.7%.", "The rates, and the cross sections away from the peak, aren't checked.", "On 23 measured first photoelectron bands of transition metals' compounds (mostly closed shells), G₀W₀ is off by a mean of 0.25 eV (2.6%) and at most 0.7 eV, which passes the limit of 5% that was set beforehand. Their deeper levels aren't checked.", "On 16 measured polarisabilities (of hydrides, halides, three metallocenes and OsO4), ωB97M-V is off by a mean of 0.31 Å³ (3.6%), which passes the limit of 6% that was set beforehand, as do its trends. It had no case like this one, so this counts as unchecked."], "vertical_ionisation_energy_eV": {"ωB97M-V": 6.04, "PBE0-D3(BJ)": 6.15, "r²SCAN-D4": 6.17, "B2GP-PLYP-D3(BJ)": 6.01, "CCSD(T)": 6.14}, "Hartree–Fock_orbitals_[binding_eV,kinetic_eV,electrons]": [[6.3, 12.8, 1, "moved to the ionisation energy"], [8.7, 39.5, 1], [9.0, 40.7, 1], [10.8, 84.4, 1], [11.8, 121.3, 1], [11.9, 44.3, 1], [12.2, 113.2, 1], [12.8, 74.0, 1], [13.2, 37.9, 1], [13.3, 28.7, 2], [13.3, 44.1, 1], [14.3, 32.1, 2], [15.2, 26.4, 2], [16.2, 31.6, 2], [16.6, 32.4, 2], [17.0, 24.4, 2], [21.4, 37.8, 2], [23.8, 38.0, 2], [27.3, 36.8, 2], [31.6, 46.1, 2], [49.6, 73.6, 2], [51.1, 73.0, 1], [57.3, 74.1, 2], [58.0, 74.2, 1], [83.2, 40.5, 1], [89.4, 40.7, 1], [305.6, 436.0, 6], [421.6, 601.9, 2]], "BEB_cross_section_Å²": {"8 eV": 0.739, "10 eV": 1.55, "12 eV": 2.36, "15 eV": 3.83, "20 eV": 6.79, "30 eV": 10.9, "50 eV": 14.1, "70 eV": 14.7, "100 eV": 14.2, "200 eV": 11.3, "500 eV": 6.71, "1000 eV": 4.09}, "its_peak": {"eV": 71, "Å²": 14.7}, "BEB_rate_coefficient_for_Maxwellian_electrons_m³_per_s": {"kT = 2 eV": {"value": 1.8e-15, "with_the_methods'_highest_and_lowest_ionisation_energies": [1.7e-15, 1.9e-15]}, "kT = 3 eV": {"value": 7.7e-15, "with_the_methods'_highest_and_lowest_ionisation_energies": [7.3e-15, 7.8e-15]}, "kT = 5 eV": {"value": 3.1e-14, "with_the_methods'_highest_and_lowest_ionisation_energies": [3e-14, 3.2e-14]}, "kT = 10 eV": {"value": 1.2e-13, "with_the_methods'_highest_and_lowest_ionisation_energies": [1.2e-13, 1.2e-13]}}, "on_G₀W₀'s_levels": {"G₀W₀_levels_[binding_eV,kinetic_eV,electrons,make-up]": [[6.3, 28.2, 1, "76% V 4s"], [7.2, 113.3, 2, "96% V 3d"], [7.5, 117.7, 1, "96% V 3d"], [8.1, 44.3, 2, "66% N 2p"], [10.9, 49.2, 2, "44% N 2p, 21% C 2p"], [12.3, 38.4, 2, "64% C 2p, 20% H 1s"], [12.5, 29.3, 2, "52% C 2p, 45% H 1s"], [13.3, 31.5, 2, "52% C 2p, 36% H 1s"], [14.3, 26.9, 2, "58% C 2p, 33% H 1s"], [14.9, 31.3, 2, "56% C 2p, 21% H 1s"], [15.3, 32.6, 2, "54% C 2p, 22% N 2p"], [15.7, 24.9, 2, "59% C 2p, 26% H 1s"], [19.1, 38.7, 2, "29% H 1s, 29% C 2p"], [21.1, 39.2, 2, "39% C 2s, 33% H 1s"], [23.8, 37.8, 2, "52% C 2s, 26% H 1s"], [26.9, 46.8, 2, "39% N 2s, 31% C 2s"], [43.9, 73.1, 2, "100% V 3p", "DFT's"], [45.3, 72.5, 1, "98% V 3p", "DFT's"], [48.0, 73.6, 3, "99% V 3p", "DFT's"], [72.0, 40.2, 1, "99% V 3s", "DFT's"], [75.3, 40.5, 1, "99% V 3s", "DFT's"], [279.6, 435.5, 6, "99% C 1s", "DFT's"], [391.0, 601.4, 2, "100% N 1s", "DFT's"]], "BEB_cross_section_Å²": {"8 eV": 0.47, "10 eV": 1.53, "12 eV": 2.57, "15 eV": 4.5, "20 eV": 8.1, "30 eV": 12.9, "50 eV": 16.6, "70 eV": 17.3, "100 eV": 16.7, "200 eV": 13.3, "500 eV": 7.87, "1000 eV": 4.79}, "its_peak": {"eV": 70, "Å²": 17.3}, "BEB_rate_coefficient_for_Maxwellian_electrons_m³_per_s": {"kT = 2 eV": 1.7e-15, "kT = 3 eV": 8.1e-15, "kT = 5 eV": 3.6e-14, "kT = 10 eV": 1.4e-13}, "agreement": "Its first level, at 6.32 eV, is 5% above ωB97M-V's vertical ionisation energy. Its peak is 18% above that on Hartree–Fock's levels, and its rate at kT = 3 eV is 5% above theirs."}, "in_ωB97M-V": {"dipole_moment_D": 0.6, "mean_polarisability_Å³": 19.9}, "atoms_in_ωB97X-D3(BJ)_Å": "V 0.000 0.000 0.000; C 0.705 1.545 2.650; C 1.901 1.538 1.705; N 1.609 0.834 0.473; C 2.732 0.813 -0.442; H -0.163 2.042 2.185; H 0.410 0.517 2.921; H 0.938 2.083 3.583; H 2.202 2.584 1.487; H 2.769 1.073 2.216; H 3.616 0.309 -0.004; H 3.045 1.834 -0.740; H 2.466 0.268 -1.365", "run_times": ["ωB97X-D3(BJ) relaxations of a neutral species, with its vibrations, and its single points in four functionals and with spin–orbit coupling, and its ions at that structure, its Hartree–Fock orbitals and its dipole in small fields, in PySCF (13 atoms): 1,848 s on 4 vCPUs (AMD EPYC).", "ωB97X-D3(BJ) single points of a neutral and its cation, with the neutral's Hartree–Fock orbitals and G0W0 levels, in PySCF (13 atoms): 140 s on 4 vCPUs (AMD EPYC)."]}